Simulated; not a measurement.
{"formula": "Ba7Bi(BO3)6", "space_group": "R-3", "property": "electric field gradients and quadrupole couplings", "method": {"name": "r²SCAN", "program": "dft", "known_error": "In our tests on 74 crystals, none a known magnet or with a U, 83 quadrupole couplings lay typically 10% from the measured ones, but small ones can be far off, and in four salts with nearly degenerate d orbitals Fe's Mössbauer splittings were mostly 1.6 to 3 times too large."}, "notes": ["The gradients are for atoms at rest. Vzz is the tensor's principal value of largest size. A coupling is the size of eQVzz/h, for the isotope's tabulated quadrupole moment Q (Stone, IAEA, INDC(NDS)-0833, 2021, and for Bi arXiv:2503.19488). A site's number counts its element's sites in the structure's order. The gradients are calculated with harder PAW data than usual, which can change the gradients at elements other than Bi by about a tenth.", "Spin–orbit coupling is left out, which can move the gradients at and beside Bi. In our tests it moved some heavy elements' by next to nothing, and Bi's in Bi₂Se₃ by over half.", "The gradients are those of the magnetic state, whose order, uneven filling of the orbitals or slight distortion can give a site a gradient or an asymmetry that the structure's symmetry forbids. Where it makes a site's atoms differ, the largest is given. An NQR line leaves out the hyperfine field of that order, which would split it.", "The remaining notes are on the crystal's structure and ground state.", "r²SCAN can choose the wrong magnetic order, or give one to a crystal that really has none."], "caution": "The crystal's structure or ground state is in some doubt; see the notes after the results.", "values": {"sites": {"Ba1": {"Vzz_1e21_V_per_m2": -10.5, "asymmetry": 0.0, "isotope": "137Ba", "quadrupole_coupling_size_MHz": 59.8, "highest_NQR_line_MHz": 29.9}, "Ba2": {"Vzz_1e21_V_per_m2": 12.2, "asymmetry": 0.72, "isotope": "137Ba", "quadrupole_coupling_size_MHz": 69.5, "highest_NQR_line_MHz": 37.6}, "Bi": {"Vzz_1e21_V_per_m2": 2.31, "asymmetry": 0.0, "Vzz_axis": "along c", "isotope": "209Bi", "quadrupole_coupling_size_MHz": 23.6, "highest_NQR_line_MHz": 3.93}, "B": {"Vzz_1e21_V_per_m2": 3.01, "asymmetry": 0.34, "isotope": "11B", "quadrupole_coupling_size_MHz": 2.95, "highest_NQR_line_MHz": 1.5}, "O1": {"Vzz_1e21_V_per_m2": -5.12, "asymmetry": 0.54, "isotope": "17O", "quadrupole_coupling_size_MHz": 3.17, "highest_NQR_line_MHz": 0.905}, "O2": {"Vzz_1e21_V_per_m2": 6.53, "asymmetry": 0.8, "isotope": "17O", "quadrupole_coupling_size_MHz": 4.04, "highest_NQR_line_MHz": 1.11}, "O3": {"Vzz_1e21_V_per_m2": -6.06, "asymmetry": 0.6, "isotope": "17O", "quadrupole_coupling_size_MHz": 3.75, "highest_NQR_line_MHz": 1.06}}}, "structure": {"cell": {"a": 13.221, "c": 9.695}, "sites": [["Ba", "3a", 0, 0, 0], ["Ba", "18f", 0.0353, 0.4639, 0.305], ["Bi", "3b", 0, 0, 0.5], ["B", "18f", 0.0571, 0.1972, 0.2479], ["O", "18f", -0.0055, 0.745, 0.8083], ["O", "18f", 0.034, 0.1658, 0.3887], ["O", "18f", 0.0413, 0.8684, 0.1766]], "relaxed_in": "r²SCAN", "starting_structure": "a guess, made by putting other elements into another crystal's structure, and relaxing or resizing it with learned potentials"}, "ground_state": {"method": "r²SCAN", "program": "dft", "energy_above_hull_meV_per_atom": 0, "magnetic_order": "ferromagnetic", "kind_of_order_is_decided_in_this_method": false}, "notes_on_the_results": {"notes": ["By Löwdin's projections, Bi's p orbital along the axis of Vzz holds 0.51 electrons, and the two across it 0.52 each on average. These counts move charge from anions to cations, so they compare only between sites with like neighbours, and to about 0.03 electron. In our tests an imbalance of under 0.2 electron followed the gradient poorly.", "The remaining notes are on the crystal's structure and ground state.", "The magnetic order is undecided, since no order with opposed spins was tried.", "In r²SCAN, a gap as narrow as this crystal's is often half the real one, or less.", "By the formula's charges, its Bi has a partly filled s shell, so in the real crystal those ions may split into two valences, and have no moments. In our tests the lowest forms of BaBiO₃, SrBiO₃ and BiO₂ had two Bi sites and no moments."]}, "run_times": {"this_property": ["r²SCAN single point with electric field gradients (32 atoms, 100 k-points, spin-polarised, 800 eV cutoff): 80 s on 16 vCPUs (AMD EPYC).", "r²SCAN single point (32 atoms, 100 k-points, spin-polarised): 37 s on 16 vCPUs (AMD EPYC).", "Together these used 31 vCPU-minutes."]}}